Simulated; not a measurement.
{"molecule": "Ta(NtBu)(NEtMe)2", "what": "How (tert-butylimido)bis(ethylmethylamido)tantalum ionises, takes up an electron and breaks into ions, in the gas", "formula": "C10H25N3Ta", "ligands": {"NtBu": "tert-butylimido", "NEtMe": "ethylmethylamido"}, "about": "Each species is calculated as one molecule in vacuum, in its lowest form found. Molecules are chosen to fill series, and some have never been made.", "series": ["The ions of Ta(NtBu)X2, in the gas", "The ions of Ta(NtBu)(NEtMe)ₙ, in the gas", "Ions by the loss of NtBu from Ta(NtBu)X2, in the gas", "Ions by the loss of NtBu from Ta(NtBu)(NEtMe)ₙ, in the gas", "Ions by the loss of X from Ta(NtBu)X2, in the gas", "Ions by the loss of NEtMe from Ta(NtBu)(NEtMe)ₙ, in the gas"], "method": {"program": "PySCF 2.15.1, with density fitting. Our own code converges most of its orbitals, by direct minimisation, moves the atoms, and does some of its sums in a faster order.", "structures": "Relaxed in ωB97X-D3(BJ) and def2-TZVP (def2-SVP on C and H past 12 atoms), with core potentials beyond Kr, and with diffuse s and p functions for an anion. Differences of its forces gave the harmonic vibrations. Hirshfeld's charges and spins rest on spherical, spin-restricted Hartree–Fock atoms in their ground configurations, with fractional fillings.", "search": "A neutral's shapes, conformers and spins were searched with the learned potential OrbMol-v2, and then with DFT. Each ion was relaxed in its likely spins, first in def2-SVP, from the neutral's structure, from forms that the potential proposed and, with up to 8 atoms, from stretched and bent ones. It's the lowest form that any start reached, even if its bonds changed. Other isomers weren't searched for, and may lie lower.", "energies": "Differences of single points on those structures, with all electrons and scalar relativity (X2C), in x2c-TZVPPall with diffuse s, p and d functions (on H, x2c-TZVPall with a diffuse s). Each electronic state is the lowest found in ωB97X-D3(BJ), and the other methods start from it. Open shells are unrestricted, and so is a singlet where that was found to lower it. The main method is ωB97M-V, whose VV10 term is added after convergence, and B2GP-PLYP is a double hybrid. Each species has the spin that is lowest in ωB97M-V, unless all three other functionals put another lower. PBE0, and r²SCAN more so, tend to spread a hole or an extra electron too widely, which makes such ions too stable. An anion counts only if it holds its electron, in ωB97M-V and at its own structure, since the energy of one that doesn't depends on the basis.", "shared_terms": "Every method's value includes the same spin–orbit shift, from two-component X2C with Boettger's screening, in a split-valence basis, with 30% exact and 70% non-collinear Slater exchange, whose spin part is scaled where a transition metal's spin would otherwise change. In tests that scaling itself lowered a state by up to 0.14 eV (2% of an ionisation energy), and which states had it isn't recorded. The shift can also miss much of a degenerate level's lowering, which matters most in small radicals of heavy metals. Adiabatic values and thresholds are for 0 K, with the same unscaled zero-point energies. Vertical ones have none. An affinity is positive where the anion lies below the neutral.", "neutrals_whose_search_was_refined_in_PBE0-D3(BJ)_in_dft": ["Ta(NtBu)(NEtMe)2", "Ta(NtBu)(NEtMe)", "NEtMe"]}, "checks_against_measurements": ["On 24 measured vertical ionisation energies of transition metals' compounds (d⁰ and d¹⁰ halides and oxides, metallocenes and two carbonyls), ωB97M-V is off by a mean of 0.22 eV (2.3%), which passes the limit of 5% that was set beforehand, as do its trends. It had no case like this one, so this counts as unchecked.", "On 23 measured adiabatic ionisation energies of transition metals' compounds (small oxides, carbonyls, Cp compounds and three monofluorides), ωB97M-V is off by a mean of 0.22 eV (2.9%), which passes the limit of 5% that was set beforehand, as do its trends. It had no case like this one, so this counts as unchecked.", "On 36 measured adiabatic electron affinities of transition metals' compounds (mostly oxides and carbonyls, with only two halides), ωB97M-V is off by a mean of 0.20 eV (9.8%), which passes the limit of 12% that was set beforehand, as do its trends. It had no case like this one, so this counts as unchecked.", "On 14 measured vertical detachment energies (two thirds of them of metal halides' closed-shell anions), ωB97M-V is off by a mean of 0.13 eV (2.7%), but that is too few to judge. It gave no value for 1 more. Its mean signed error is -2.0%, and its largest is 0.22 eV. Its differences between related molecules are 17% off, and 5 of the 5 that are clearly not zero have the right sign. The other methods' mean errors are PBE0-D3(BJ) 11.1% on 14, r²SCAN-D4 15.0% on 14, B2GP-PLYP-D3(BJ) 5.4% on 14, CCSD(T) 1.2% on 14.", "On 16 measured thresholds of dissociative ionisation (of halomethanes, three hydrides and three carbonyls), ωB97M-V is off by a mean of 0.25 eV (2.1%), which passes the limit of 3% that was set beforehand, as do its trends. It had no case like this one, so this counts as unchecked.", "Vertical affinities and the other thresholds have no check of their own."], "check_of_the_search": "120 of these molecules, of up to 25 atoms, were drawn at random and calculated again from other starts, with twice the search. Of 63 main-group ones, 59 kept their ionisation energies and adiabatic affinity within 0.05 eV (about 0.5% of an ionisation energy), and in 1 a value changed by over 0.2 eV or only one search found the ion. Of 57 with a transition metal, 54 kept their ionisation energies and adiabatic affinity within 0.05 eV (about 0.5% of an ionisation energy), and in none a value changed by over 0.2 eV or only one search found the ion.", "check_in_a_second_code": "Psi4 1.11 repeated ωB97M-V's single points for 56 small molecules drawn at random, from its own first guess and with no search for the electronic state. Of 99 adiabatic ionisation energies and affinities, 88 agree within 0.02 eV (about 0.2% of an ionisation energy, or 1% of an affinity), and 9 differ by over 0.1 eV. In 8 of those Psi4's total energies are the higher, as they would be if it stopped in a higher state. The median difference is 0.3 meV. ", "doubts": ["Some of these results are doubtful; see the notes after them."], "ionisation": {"vertical_ionisation_energy": {"eV": {"ωB97M-V": 6.32, "PBE0-D3(BJ)": 6.26, "r²SCAN-D4": 6.29, "B2GP-PLYP-D3(BJ)": 6.13}, "agreement": "They agree on its sign, and span 0.19 eV (3% of ωB97M-V's).", "of_which_eV": {"spin–orbit": 0.0}}, "adiabatic_ionisation_energy": {"the_ion_is": "rearranged", "eV": {"ωB97M-V": 5.68, "PBE0-D3(BJ)": 5.54, "r²SCAN-D4": 5.55, "B2GP-PLYP-D3(BJ)": 5.41}, "agreement": "They agree on its sign, and span 0.27 eV (5% of ωB97M-V's).", "of_which_eV": {"zero-point": 0.03, "spin–orbit": -0.05}}, "the_ion's_relaxation_from_the_neutral's_structure_in_ωB97M-V_eV": -0.63, "the_orbital_that_is_emptied_in_ωB97M-V": {"percent_on": {"Ta 5d": 64, "Ta 6s": 30}, "rms_radius_Å": 1.6, "without_that_electron_it_is_a": "singlet"}, "notes": ["Ta(NtBu)(NEtMe)2⁺ has 2 new Ta–C contacts at a bonding distance (2.62, 2.76 Å) and 1 new Ta–H contact at a bonding distance (2.30 Å).", "A spectrum is unlikely to show the adiabatic value, since that form is so unlike the neutral, and a barrier may lie between them.", "In the search's def2-SVP, the lowest form with the neutral's bonds is a singlet 0.4 eV higher, which may not be a minimum."]}, "attachment": {"vertical_electron_affinity": {"eV": {"ωB97M-V": 0.41, "PBE0-D3(BJ)": 0.32, "r²SCAN-D4": 0.32, "B2GP-PLYP-D3(BJ)": 0.43}, "agreement": "They agree on its sign, and span 0.11 eV (27% of ωB97M-V's).", "of_which_eV": {"spin–orbit": 0.01}}, "adiabatic_electron_affinity": {"eV": {"ωB97M-V": 0.53, "PBE0-D3(BJ)": 0.43, "r²SCAN-D4": 0.43, "B2GP-PLYP-D3(BJ)": 0.54}, "agreement": "They agree on its sign, and span 0.11 eV (21% of ωB97M-V's).", "of_which_eV": {"zero-point": 0.09, "spin–orbit": 0.0}}, "anion's_vertical_detachment_energy": {"eV": {"ωB97M-V": 0.57, "PBE0-D3(BJ)": 0.45, "r²SCAN-D4": 0.45, "B2GP-PLYP-D3(BJ)": 0.56}, "agreement": "They agree on its sign, and span 0.12 eV (21% of ωB97M-V's).", "of_which_eV": {"spin–orbit": 0.01}}, "the_ion's_relaxation_from_the_neutral's_structure_in_ωB97M-V_eV": -0.05, "the_extra_electron's_orbital_in_the_relaxed_anion_in_ωB97M-V": {"percent_on": {"Ta 5d": 60, "Ta 6s": 33}, "rms_radius_Å": 2.0, "without_that_electron_it_is_a": "doublet"}}, "breaking": {"a_threshold_is": "The least energy that an electron has to bring, for two parts at rest in their lowest forms. An ion can appear later than that, since no barrier or rate of breaking is calculated, and attachment happens only at the molecule's resonances, which aren't calculated either. A negative threshold means that the step gives out energy. To break a bond into neutrals or an ion pair, an electron usually has to excite the molecule first, which can take several eV more than the energy given. Only the breaks that are listed were calculated, and another, such as one within a ligand or the loss of H2 or HX, may need less.", "breaks": [{"parts": [{"species": "Ta(NEtMe)2", "name": "bis(ethylmethylamido)tantalum", "spins": {"Ta(NEtMe)2": "doublet", "Ta(NEtMe)2⁺": "triplet", "Ta(NEtMe)2⁻": "triplet"}, "in_ωB97M-V_eV": {"adiabatic ionisation energy, to Ta(NEtMe)2⁺ (rearranged)": 5.57, "adiabatic electron affinity": 0.08}, "notes": ["Ta(NEtMe)2⁺ has 2 new Ta–C contacts at a bonding distance (2.67 Å).", "In the search's def2-SVP, the lowest form with the neutral's bonds is a triplet 0.2 eV higher, which may not be a minimum."]}, {"species": "NtBu", "name": "tert-butylnitrene", "spins": {"NtBu": "triplet", "NtBu⁺": "doublet", "NtBu⁻": "doublet"}, "in_ωB97M-V_eV": {"adiabatic ionisation energy, to NtBu⁺ (rearranged)": 6.0, "adiabatic electron affinity": 0.28}, "notes": ["NtBu⁺ has 1 stretched or broken C–C bond (2.60 Å) and 1 new C–N contact at a bonding distance (1.42 Å)."]}], "thresholds": [{"bond dissociation energy at 0 K": "Ta(NtBu)(NEtMe)2 → Ta(NEtMe)2 + NtBu", "eV": {"ωB97M-V": 5.81, "PBE0-D3(BJ)": 5.85, "r²SCAN-D4": 5.85, "B2GP-PLYP-D3(BJ)": 6.14}, "agreement": "They agree on its sign, and span 0.33 eV (6% of ωB97M-V's).", "of_which_eV": {"zero-point": -0.11, "spin–orbit": -0.08}}, {"dissociative ionisation": "e⁻ + Ta(NtBu)(NEtMe)2 → Ta(NEtMe)2⁺ (rearranged) + NtBu + 2 e⁻", "eV": {"ωB97M-V": 11.38, "PBE0-D3(BJ)": 11.18, "r²SCAN-D4": 11.18, "B2GP-PLYP-D3(BJ)": 11.61}, "agreement": "They agree on its sign, and span 0.43 eV (4% of ωB97M-V's).", "of_which_eV": {"zero-point": -0.09, "spin–orbit": -0.01}, "dissociation_energy_of_Ta(NtBu)(NEtMe)2⁺_into_these_in_ωB97M-V_eV": 5.7}, {"dissociative ionisation": "e⁻ + Ta(NtBu)(NEtMe)2 → Ta(NEtMe)2 + NtBu⁺ (rearranged) + 2 e⁻", "eV": {"ωB97M-V": 11.82, "PBE0-D3(BJ)": 11.77, "r²SCAN-D4": 11.75, "B2GP-PLYP-D3(BJ)": 12.15}, "agreement": "They agree on its sign, and span 0.40 eV (3% of ωB97M-V's).", "of_which_eV": {"zero-point": -0.11, "spin–orbit": -0.08}, "dissociation_energy_of_Ta(NtBu)(NEtMe)2⁺_into_these_in_ωB97M-V_eV": 6.13}, {"dissociative attachment": "e⁻ + Ta(NtBu)(NEtMe)2 → Ta(NEtMe)2⁻ + NtBu", "eV": {"ωB97M-V": 5.74, "PBE0-D3(BJ)": 5.76, "r²SCAN-D4": 5.83, "B2GP-PLYP-D3(BJ)": 6.25}, "agreement": "They agree on its sign, and span 0.51 eV (9% of ωB97M-V's).", "of_which_eV": {"zero-point": -0.19, "spin–orbit": 0.01}, "dissociation_energy_of_Ta(NtBu)(NEtMe)2⁻_into_these_in_ωB97M-V_eV": 6.27}, {"dissociative attachment": "e⁻ + Ta(NtBu)(NEtMe)2 → Ta(NEtMe)2 + NtBu⁻", "eV": {"ωB97M-V": 5.53, "PBE0-D3(BJ)": 5.65, "r²SCAN-D4": 5.56, "B2GP-PLYP-D3(BJ)": 5.9}, "agreement": "They agree on its sign, and span 0.37 eV (7% of ωB97M-V's).", "of_which_eV": {"zero-point": -0.19, "spin–orbit": -0.08}, "dissociation_energy_of_Ta(NtBu)(NEtMe)2⁻_into_these_in_ωB97M-V_eV": 6.07}, {"ion pair": "e⁻ + Ta(NtBu)(NEtMe)2 → Ta(NEtMe)2⁺ (rearranged) + NtBu⁻ + e⁻", "eV": {"ωB97M-V": 11.1, "PBE0-D3(BJ)": 10.98, "r²SCAN-D4": 10.9, "B2GP-PLYP-D3(BJ)": 11.37}, "agreement": "They agree on its sign, and span 0.47 eV (4% of ωB97M-V's).", "of_which_eV": {"zero-point": -0.17, "spin–orbit": -0.01}}]}, {"parts": [{"species": "Ta(NtBu)(NEtMe)", "name": "(tert-butylimido)(ethylmethylamido)tantalum", "spins": {"Ta(NtBu)(NEtMe)": "singlet", "Ta(NtBu)(NEtMe)⁺": "doublet", "Ta(NtBu)(NEtMe)⁻": "doublet"}, "in_ωB97M-V_eV": {"adiabatic ionisation energy, to Ta(NtBu)(NEtMe)⁺ (rearranged)": 5.86, "adiabatic electron affinity": 0.7}, "notes": ["Ta(NtBu)(NEtMe)⁺ has 1 new Ta–C contact at a bonding distance (2.64 Å).", "In the search's def2-SVP, the lowest form with the neutral's bonds is a doublet 0.2 eV higher, which may not be a minimum."]}, {"species": "NEtMe", "name": "ethylmethylaminyl radical", "spins": {"NEtMe": "doublet", "NEtMe⁺": "singlet", "NEtMe⁻": "singlet"}, "in_ωB97M-V_eV": {"adiabatic ionisation energy, to NEtMe⁺ (rearranged)": 5.19, "adiabatic electron affinity": 0.57}, "notes": ["NEtMe⁺ has 1 stretched or broken C–H bond (1.97 Å) and 1 new N–H contact at a bonding distance (1.02 Å).", "In the search's def2-SVP, the lowest form with the neutral's bonds is a triplet 3.6 eV higher, which may not be a minimum."]}], "thresholds": [{"bond dissociation energy at 0 K": "Ta(NtBu)(NEtMe)2 → Ta(NtBu)(NEtMe) + NEtMe", "eV": {"ωB97M-V": 3.93, "PBE0-D3(BJ)": 3.91, "r²SCAN-D4": 3.91, "B2GP-PLYP-D3(BJ)": 3.95}, "agreement": "They agree on its sign, and span 0.04 eV (1% of ωB97M-V's).", "of_which_eV": {"zero-point": -0.12, "spin–orbit": -0.06}}, {"dissociative ionisation": "e⁻ + Ta(NtBu)(NEtMe)2 → Ta(NtBu)(NEtMe)⁺ (rearranged) + NEtMe + 2 e⁻", "eV": {"ωB97M-V": 9.79, "PBE0-D3(BJ)": 9.54, "r²SCAN-D4": 9.46, "B2GP-PLYP-D3(BJ)": 9.65}, "agreement": "They agree on its sign, and span 0.33 eV (3% of ωB97M-V's).", "of_which_eV": {"zero-point": -0.08, "spin–orbit": 0.01}, "dissociation_energy_of_Ta(NtBu)(NEtMe)2⁺_into_these_in_ωB97M-V_eV": 4.11}, {"dissociative ionisation": "e⁻ + Ta(NtBu)(NEtMe)2 → Ta(NtBu)(NEtMe) + NEtMe⁺ (rearranged) + 2 e⁻", "eV": {"ωB97M-V": 9.12, "PBE0-D3(BJ)": 9.19, "r²SCAN-D4": 9.28, "B2GP-PLYP-D3(BJ)": 9.12}, "agreement": "They agree on its sign, and span 0.16 eV (2% of ωB97M-V's).", "of_which_eV": {"zero-point": 0.01, "spin–orbit": -0.06}, "dissociation_energy_of_Ta(NtBu)(NEtMe)2⁺_into_these_in_ωB97M-V_eV": 3.44}, {"dissociative attachment": "e⁻ + Ta(NtBu)(NEtMe)2 → Ta(NtBu)(NEtMe)⁻ + NEtMe", "eV": {"ωB97M-V": 3.23, "PBE0-D3(BJ)": 3.32, "r²SCAN-D4": 3.27, "B2GP-PLYP-D3(BJ)": 3.45}, "agreement": "They agree on its sign, and span 0.22 eV (7% of ωB97M-V's).", "of_which_eV": {"zero-point": -0.19, "spin–orbit": -0.12}, "dissociation_energy_of_Ta(NtBu)(NEtMe)2⁻_into_these_in_ωB97M-V_eV": 3.76}, {"dissociative attachment": "e⁻ + Ta(NtBu)(NEtMe)2 → Ta(NtBu)(NEtMe) + NEtMe⁻", "eV": {"ωB97M-V": 3.36, "PBE0-D3(BJ)": 3.42, "r²SCAN-D4": 3.41, "B2GP-PLYP-D3(BJ)": 3.38}, "agreement": "They agree on its sign, and span 0.06 eV (2% of ωB97M-V's).", "of_which_eV": {"zero-point": -0.2, "spin–orbit": -0.06}, "dissociation_energy_of_Ta(NtBu)(NEtMe)2⁻_into_these_in_ωB97M-V_eV": 3.89}, {"ion pair": "e⁻ + Ta(NtBu)(NEtMe)2 → Ta(NtBu)(NEtMe)⁻ + NEtMe⁺ (rearranged) + e⁻", "eV": {"ωB97M-V": 8.42, "PBE0-D3(BJ)": 8.59, "r²SCAN-D4": 8.64, "B2GP-PLYP-D3(BJ)": 8.62}, "agreement": "They agree on its sign, and span 0.22 eV (3% of ωB97M-V's).", "of_which_eV": {"zero-point": -0.06, "spin–orbit": -0.12}}]}], "notes": ["In ωB97M-V the lowest dissociative ionisation here is e⁻ + Ta(NtBu)(NEtMe)2 → Ta(NtBu)(NEtMe) + NEtMe⁺ (rearranged) + 2 e⁻, at 9.12 eV. It's the lowest in the other methods too.", "In ωB97M-V the lowest dissociative attachment here is e⁻ + Ta(NtBu)(NEtMe)2 → Ta(NtBu)(NEtMe)⁻ + NEtMe, at 3.23 eV. Another is lower in B2GP-PLYP-D3(BJ)."]}, "structures": [{"species": "Ta(NtBu)(NEtMe)2", "spin": "doublet", "⟨S²⟩_in_ωB97M-V": 0.76, "in_ωB97X-D3(BJ)": {"parts": [{"part": "Ta", "count": 1, "Hirshfeld_charge_e": 0.52, "Hirshfeld_spin": 0.96}, {"part": "NtBu", "count": 1, "distances_Å": {"Ta–N": 1.773}, "Hirshfeld_charge_e": -0.32, "Hirshfeld_spin": 0.0}, {"part": "NEtMe", "count": 1, "distances_Å": {"Ta–N": 2.004}, "Hirshfeld_charge_e": -0.11, "Hirshfeld_spin": 0.01}, {"part": "NEtMe", "count": 1, "distances_Å": {"Ta–N": 1.996}, "Hirshfeld_charge_e": -0.08, "Hirshfeld_spin": 0.03}], "angles_degrees": {"N–Ta–N": [114, 117, 126]}, "zero_point_energy_eV": 9.494, "atoms_Å": "Ta 0.000 0.000 0.000; C 3.169 0.171 2.371; C 3.097 -0.047 0.851; C 3.861 1.073 0.129; C 3.709 -1.411 0.495; N 1.720 -0.022 0.427; H 4.212 0.172 2.726; H 2.624 -0.629 2.896; H 2.710 1.136 2.638; H 4.922 1.087 0.429; H 3.415 2.052 0.367; H 3.808 0.930 -0.962; H 3.677 -1.573 -0.593; H 3.142 -2.220 0.981; H 4.759 -1.471 0.826; C -3.637 0.509 1.669; C -2.626 -0.612 1.427; N -1.232 -0.200 1.569; C -0.818 -0.049 2.957; H -4.668 0.138 1.557; H -3.539 0.927 2.682; H -3.484 1.331 0.952; H -2.778 -1.025 0.414; H -2.827 -1.454 2.118; H 0.249 0.208 3.007; H -1.380 0.750 3.473; H -0.973 -0.989 3.521; C 1.660 -1.175 -2.878; C 0.205 -0.810 -3.117; N -0.456 -0.341 -1.913; C -1.858 -0.014 -2.128; H 2.129 -1.522 -3.812; H 1.743 -1.974 -2.126; H 2.224 -0.308 -2.501; H 0.137 -0.029 -3.900; H -0.341 -1.689 -3.514; H -2.308 0.423 -1.214; H -1.983 0.749 -2.919; H -2.464 -0.899 -2.402"}}, {"species": "Ta(NtBu)(NEtMe)2⁺", "spin": "singlet", "spins_relaxed": ["singlet", "triplet"], "starts_relaxed": {"by the learned potential": 42, "by DFT": 4}, "in_ωB97X-D3(BJ)": {"parts": [{"part": "Ta", "count": 1, "Hirshfeld_charge_e": 0.75}, {"part": "NtBu", "count": 1, "distances_Å": {"Ta–N": 1.749}, "Hirshfeld_charge_e": -0.13}, {"part": "NEtMe", "count": 1, "distances_Å": {"Ta–N": 1.931}, "Hirshfeld_charge_e": 0.19}, {"part": "NEtMe", "count": 1, "distances_Å": {"Ta–N": 1.955}, "Hirshfeld_charge_e": 0.18}], "angles_degrees": {"N–Ta–N": [104, 106, 107]}, "zero_point_energy_eV": 9.528, "atoms_Å": "Ta 0.000 0.000 0.000; C -0.623 3.682 -0.649; C -0.916 2.554 -1.648; C -2.426 2.426 -1.889; C -0.179 2.794 -2.972; N -0.446 1.308 -1.072; H 0.457 3.746 -0.443; H -0.955 4.651 -1.051; H -1.147 3.502 0.302; H -2.643 1.590 -2.572; H -2.823 3.348 -2.341; H -2.960 2.256 -0.940; H -0.521 3.732 -3.437; H -0.367 1.969 -3.676; H 0.906 2.869 -2.806; C 1.407 -2.230 0.831; C 2.505 -1.199 0.552; N 1.930 0.003 -0.064; C 2.909 0.924 -0.622; H 0.845 -2.485 -0.097; H 1.826 -3.187 1.171; H 0.715 -1.905 1.629; H 3.244 -1.635 -0.141; H 3.036 -0.946 1.485; H 3.528 0.419 -1.382; H 2.391 1.771 -1.087; H 3.576 1.302 0.171; C -2.409 -0.598 0.830; C -1.926 0.452 1.847; N -0.465 0.561 1.814; C 0.121 1.428 2.816; H -3.499 -0.726 0.878; H -2.271 -0.292 -0.239; H -1.978 -1.597 1.032; H -2.237 0.109 2.849; H -2.417 1.424 1.656; H -0.242 2.466 2.715; H 1.215 1.431 2.706; H -0.127 1.072 3.831"}}, {"species": "Ta(NtBu)(NEtMe)2⁻", "spin": "singlet", "spins_relaxed": ["singlet", "triplet"], "starts_relaxed": {"by the learned potential": 76, "by DFT": 6}, "in_ωB97X-D3(BJ)": {"parts": [{"part": "Ta", "count": 1, "Hirshfeld_charge_e": 0.2}, {"part": "NtBu", "count": 1, "distances_Å": {"Ta–N": 1.794}, "Hirshfeld_charge_e": -0.53}, {"part": "NEtMe", "count": 2, "distances_Å": {"Ta–N": 2.038}, "Hirshfeld_charge_e": -0.33}], "angles_degrees": {"N–Ta–N": [114, 118, 128]}, "zero_point_energy_eV": 9.404, "atoms_Å": "Ta 0.000 0.000 0.000; C 3.170 0.601 2.340; C 3.099 0.223 0.847; C 3.803 1.315 0.019; C 3.821 -1.122 0.633; N 1.736 0.110 0.439; H 4.214 0.694 2.694; H 2.659 -0.167 2.942; H 2.654 1.560 2.504; H 4.859 1.442 0.320; H 3.273 2.272 0.146; H 3.769 1.054 -1.051; H 3.792 -1.398 -0.433; H 3.301 -1.912 1.198; H 4.876 -1.079 0.960; C -0.543 -0.294 3.926; C -0.831 0.763 2.853; N -1.267 0.215 1.581; C -2.631 -0.257 1.598; H -0.189 0.178 4.860; H -1.438 -0.890 4.169; H 0.234 -0.984 3.560; H 0.086 1.347 2.678; H -1.589 1.482 3.236; H -2.902 -0.703 0.626; H -2.810 -1.047 2.355; H -3.355 0.564 1.802; C 1.701 -1.143 -2.831; C 0.222 -0.896 -3.095; N -0.475 -0.407 -1.932; C -1.875 -0.163 -2.198; H 2.201 -1.524 -3.738; H 1.827 -1.872 -2.015; H 2.194 -0.214 -2.509; H 0.116 -0.173 -3.935; H -0.249 -1.840 -3.452; H -2.373 0.281 -1.316; H -2.024 0.562 -3.026; H -2.430 -1.092 -2.459"}}], "notes_on_the_results": {"doubts": ["The singlet of Ta(NEtMe)2⁺ lies too close to its triplet to be sure of its spin.", "The methods disagree on the spin of Ta(NEtMe)2⁻: the singlet is lower in r²SCAN-D4, by up to 0.02 eV. The relaxed Ta(NEtMe)2⁻ is taken as the triplet in every method.", "In the reference determinant of B2GP-PLYP-D3(BJ), Ta(NEtMe)2⁻ is a mixture of spins (⟨S²⟩ is 2.36, against 2.00 for a pure triplet), which makes B2GP-PLYP-D3(BJ) less sure."]}, "run_times": ["ωB97X-D3(BJ) relaxations of a neutral species, with its vibrations, and its single points in four functionals and with spin–orbit coupling, and its ions at that structure, its Hartree–Fock orbitals and its dipole in small fields, in PySCF (39 atoms): 6,022 s on 32 vCPUs (AMD EPYC).", "search over the ions' shapes, conformers and spins, with the learned potential OrbMol-v2, 5 runs (12 to 39 atoms): 121 to 579 s each on 4 vCPUs (AMD EPYC).", "ωB97X-D3(BJ) relaxations of a cation, with its vibrations, and its single points in four functionals and with spin–orbit coupling, in PySCF (39 atoms): 2,563 s on 32 vCPUs (AMD EPYC).", "ωB97X-D3(BJ) relaxations of an anion, with its vibrations, and its single points in four functionals and with spin–orbit coupling, in PySCF (39 atoms): 3,747 s on 32 vCPUs (AMD EPYC).", "search over shapes, conformers and spins, with the learned potential OrbMol-v2, 2 runs (14 to 25 atoms): 24 to 239 s each on 4 vCPUs (AMD EPYC).", "ωB97X-D3(BJ) relaxations of a neutral species, with its vibrations, and its single points in four functionals and with spin–orbit coupling, and its ions at that structure, its Hartree–Fock orbitals and its dipole in small fields, in PySCF, 2 runs (25 to 27 atoms): 3,301 to 4,978 s each on 16 vCPUs (AMD EPYC, Intel Xeon).", "ωB97X-D3(BJ) relaxations of a cation, with its vibrations, and its single points in four functionals and with spin–orbit coupling, in PySCF, 2 runs (25 to 27 atoms): 1,828 to 1,951 s each on 16 vCPUs (AMD EPYC, Intel Xeon).", "ωB97X-D3(BJ) relaxations of an anion, with its vibrations, and its single points in four functionals and with spin–orbit coupling, in PySCF, 2 runs (25 to 27 atoms): 3,358 to 3,971 s each on 16 vCPUs (AMD EPYC, Intel Xeon).", "ωB97X-D3(BJ) relaxations of a neutral species, with its vibrations, and its single points in four functionals and with spin–orbit coupling, and its ions at that structure, its Hartree–Fock orbitals and its dipole in small fields, in PySCF, 2 runs (12 to 14 atoms): 732 to 809 s each on 4 vCPUs (AMD EPYC).", "ωB97X-D3(BJ) relaxations of a cation, with its vibrations, and its single points in four functionals and with spin–orbit coupling, in PySCF, 2 runs (12 to 14 atoms): 528 to 588 s each on 4 vCPUs (AMD EPYC).", "ωB97X-D3(BJ) relaxations of an anion, with its vibrations, and its single points in four functionals and with spin–orbit coupling, in PySCF, 2 runs (12 to 14 atoms): 595 to 656 s each on 4 vCPUs (AMD EPYC)."]}